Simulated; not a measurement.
{"formula": "Ba5As4", "space_group": "Cmce", "property": "orbital make-up of the electronic states", "method": {"name": "r²SCAN+rVV10, with Löwdin's projections of the states", "program": "our DFT code", "known_error": "In our tests on 61 crystals, our DFT code and VASP agreed within 0.05 eV on a centre and 1 point on a share nine times in ten, but another choice of orbitals often changes a share by 10 to 60% of itself, and typically moves a centre by 0.1 eV, or by 0.3 for an early metal's d and 0.7 for a metal's p."}, "notes": ["Our DFT code projects the states on free atoms' orbitals, made orthogonal by Löwdin's method, and our own script averages over energy, so counts and shares are approximate.", "A shell's centre is the mean energy of the middle 80% of its filled states, over all its element's atoms, and its marks are the means around their 10% and 90% points. Its count includes its share of the bonds, so a formally empty shell has one too.", "Energies are from the valence-band top, and states are counted down to −17 eV. A shell may have gaps between its marks, so its centre is a mean and needn't be a level. Weight in a distant band can pull a mark far out, and the centre too.", "The shares of the highest filled and the lowest empty state are means over any states that are degenerate with them. Those within 0.3 eV can differ, since a flatter band nearby can outweigh that state.", "The rest of the states lies in shells that aren't named, such as most elements' outer s, or in no orbital, as between the atoms. Most metals' empty p shells aren't projected on, so their neighbours' counts and shares take in part of that weight.", "The empty d shell of Ba is projected on for the shares, and not for the counts.", "The d shell of Ba is wide enough to take in part of the neighbours' states, so its weight in the filled states can be too high.", "These states are calculated without spin–orbit coupling, which would split Ba 5p."], "caution": "The crystal's structure or ground state is in some doubt; see the notes after the results.", "values": {"filled_shells": {"Ba 5p": {"electrons_per_atom": 6.0, "centre_eV": -13.44, "lower_mark_eV": -14.0, "upper_mark_eV": -12.9}, "As 4s": {"electrons_per_atom": 1.8, "centre_eV": -9.41, "lower_mark_eV": -11.8, "upper_mark_eV": -8.8}, "As 4p": {"electrons_per_atom": 4.7, "centre_eV": -1.44, "lower_mark_eV": -3.6, "upper_mark_eV": -0.5}}, "shares_within_0.3_eV_of_the_valence_band_top_percent": {"As 4p": 77, "Ba 5d": 18, "the rest": 5}, "shares_within_0.3_eV_of_the_conduction_band_bottom_percent": {"Ba 5d": 54, "As 4p": 31, "As 4s": 6, "the rest": 9}, "shares_of_the_highest_filled_state_percent": {"As 4p": 85, "Ba 5d": 10, "the rest": 6}, "shares_of_the_lowest_empty_state_percent": {"Ba 5d": 52, "As 4p": 29, "As 4s": 8, "the rest": 12}}, "structure": {"cell": {"a": 16.849, "b": 8.544, "c": 8.618}, "sites": [["Ba", "4a", 0, 0, 0], ["Ba", "16g", 0.1469, 0.1689, 0.3357], ["As", "8d", 0.198, 0, 0], ["As", "8f", 0, 0.1051, 0.6042]], "relaxed_in": "r²SCAN+rVV10", "starting_structure": "a calculated one from the Open Quantum Materials Database"}, "ground_state": {"method": "r²SCAN+rVV10", "program": "our DFT code", "energy_above_hull_meV_per_atom": 0, "magnetic_order": "none"}, "notes_on_the_results": {"notes": ["The highest energy at which Ba 5p holds most of the states is −13.07 eV, and the next band begins 1.80 eV above that.", "The remaining notes are on the crystal's structure and ground state.", "At its size, the gap in r²SCAN+rVV10 is typically 20 to 40% too narrow, by our tests, and can be under half the real one."]}, "run_times": {"this_property": ["Our DFT code, r²SCAN+rVV10 single point with density of states, 2 runs (18 atoms, 4×4×4 k-mesh, 448-point k-mesh for the density of states): 62 to 85 s each on 16 vCPUs (AMD EPYC).", "Of these, the runs added for the analysis of the shells (methods run: r²SCAN+rVV10) used 23 vCPU-minutes.", "Of these, the runs added for the analysis of the band edges (methods run: r²SCAN+rVV10) used 17 vCPU-minutes.", "A calculation may also rest on runs that weren't added for it."]}}